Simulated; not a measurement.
{"formula": "Rh3ZnIn2", "space_group": "P4/mmm", "property": "optical response and colour of a metal", "method": {"name": "r²SCAN", "program": "dft", "known_error": "In our tests on 21 metals, its reflectance near 633 nm missed the measured one by 4 percentage points in the median, but by 19 to 28 in copper, TiN and AuAl₂, and in an earlier test by 38 in VN."}, "notes": ["The spectrum is that of independent particles, without local fields or spin–orbit coupling. The free electrons' damping isn't calculated, but taken as 0.1 eV. The transitions between bands are smeared by 0.1 eV, and their lifetimes, which would smooth peaks and dips, are left out.", "A reflectance is a flat surface's at normal incidence, and the colour is that of its mirror reflection in daylight. They and ε are means over polarisations. The film is free-standing and has that mean ε, and the sunlight is AM1.5G. The sphere is far smaller than the wavelength, and a value for a range is a mean over photon energy.", "The lowest plasmon is taken as the first energy at which ε₁ rises through zero with an ε₂ under 2, or under 5 if that zero is sharp. The strongest peak of energy loss can lie far higher. Over 8 eV ε₁ often grazes zero, so the plasmon can be many eV wide, and another zero could have counted. Its energy hasn't been tested against measurement."], "structure": {"cell": {"a": 3.139, "c": 9.356}, "sites": [["Rh", "1a", 0, 0, 0], ["Rh", "2g", 0, 0, 0.3466], ["Zn", "1d", 0.5, 0.5, 0.5], ["In", "2h", 0.5, 0.5, 0.1767]], "relaxed_in": "r²SCAN", "starting_structure": "a calculated one from the Alexandria database"}, "values": {"unscreened_plasma_energy_of_free_electrons_eV": 4.51, "least_unscreened_plasma_energy_over_polarisations_eV": 4.06, "polarisation_of_plasmon_and_onset": "across c", "lowest_plasmon_eV": 12.92, "interband_onset_eV": null, "reflectance_percent": {"450 nm": 50, "550 nm": 53, "633 nm": 54, "650 nm": 54}, "permittivity_at_633_nm": {"ε1": -0.33, "ε2": 20}, "interband_ε2": {"0.5 eV": 26, "0.75 eV": 21, "1 eV": 23, "1.25 eV": 22, "1.5 eV": 22, "2 eV": 19, "3 eV": 11, "5 eV": 6.4}, "plasmonic_quality_−ε1/ε2_at_633_nm": 0.02, "colour_CIELAB": {"L*": 78, "a*": 0, "b*": 3, "C*": 3}, "sunlight_absorbed_by_an_opaque_piece_percent": 45, "daylight_through_a_10_nm_film_percent": 25, "width_of_hyperbolic_range_eV": 0.0, "absorption_of_a_small_sphere_in_water_um2_per_um3": {"400 to 700 nm": 18, "700 to 1350 nm": 6.0}, "mean_interband_ε2_from_800_to_2500_nm": 22}, "ground_state": {"method": "r²SCAN", "program": "dft", "energy_above_hull_meV_per_atom": 0, "magnetic_order": "none"}, "notes_on_the_results": {"notes": ["The free electrons' plasma energy is 4.51 eV (4.7 across c and 4.1 along c). The plasmon is given for light polarised across c, where the crystal conducts best. That polarisation's ε₁ first rises through zero at 1.19 eV, but with an ε₂ of 23 that is too damped to count as a plasmon. The lowest zero that is sharp, or has little loss, is the plasmon at 12.92 eV.", "Up to 8 eV, the mean ε₂ of the transitions between bands has local peaks of 9.8 at 5.3 eV and 9.1 at 7.2 eV. For light polarised across c, the ε₂ of the transitions between bands is already over 1 at 0.3 eV, the lowest energy that is looked at, so no onset is given. A clear window, in which it stays under 1 just above the plasmon, is looked for only where the plasmon lies under 5 eV.", "Between 0.5 and 5 eV, a small sphere of it in water absorbs with its most prominent peak at 3.69 eV, where its cross-section for each volume is 49 μm² per μm³ and ε is −0.41 + 6.6i. The sphere's plasmon needs ε₁ near −3.5 and a small ε₂.", "From 1.04 eV to 1.19 eV, ε₁ is negative for one polarisation and positive for another, and that is the widest of several such stretches. But to count as hyperbolic it has to be larger in size than ε₂ in both, and no such range is 0.05 eV wide. Within that stretch it comes nearest at 1.09 eV, where ε is −1.1 + 24i across c and 0.99 + 24i along c."]}, "run_times": {"this_property": ["r²SCAN single point with independent-particle optics (6 atoms, 600 k-points, 300-point k-mesh for the optics, 89 bands, k·p interpolation between the k-points): 52 s on 4 vCPUs (AMD EPYC)."]}}